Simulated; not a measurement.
{"formula": "Sr2DyRuO6", "space_group": "P2_1/c", "property": "Bader charges", "method": {"name": "r²SCAN, with Bader's analysis of the density", "program": "our DFT code", "known_error": "In our tests on ten compounds of lanthanides with 4f in the core, our DFT code's charge on the lanthanide was 0.03 to 0.08 e higher than VASP's, and no other element's differed by more."}, "notes": ["A Bader charge is not an oxidation state: in a salt it's usually smaller, and in an alloy it also counts how the atoms share the space.", "Our own script averages the atoms' charges, and gives any maximum of the density on a bond between two like atoms of a non-metal or metalloid to those atoms.", "The remaining notes are on the crystal's structure and ground state.", "Dy is calculated as trivalent, with its 4f electrons held in the core, so their moment and levels are left out. Its PAW file is pslibrary's, regenerated with an added f projector that was set by agreement with VASP.", "r²SCAN can choose the wrong magnetic order, or give one to a crystal that really has none."], "caution": "The crystal's structure or ground state is in some doubt; see the notes after the results.", "structure": {"cell": {"a": 5.767, "b": 5.808, "c": 9.972, "beta": 124.99}, "sites": [["Sr", "4e", 0.2583, 0.0336, 0.7508], ["Dy", "2a", 0, 0, 0], ["Ru", "2d", 0.5, 0, 0.5], ["O", "4e", 0.1945, 0.0174, 0.2667], ["O", "4e", 0.2693, 0.6998, 0.0375], ["O", "4e", 0.3423, 0.2301, 0.0392]], "relaxed_in": "r²SCAN", "starting_structure": "a calculated one from the Materials Project"}, "values": {"mean_charges_e": {"Sr": 1.62, "Dy": 2.14, "Ru": 2.15, "O": -1.26}, "mean_basin_volumes_Å3": {"Sr": 16.4, "Dy": 12.8, "Ru": 9.7, "O": 13.6}}, "ground_state": {"method": "r²SCAN", "program": "our DFT code", "energy_above_hull_meV_per_atom": 0, "magnetic_order_without_4f_moments": "antiferromagnetic"}, "notes_on_the_results": {"notes": ["The remaining notes are on the crystal's structure and ground state.", "Without a U, the gap in r²SCAN of a compound with moments on an open d shell can be several times too narrow.", "The ground state leaves out spin–orbit coupling, which is strong on Ru, and can change or remove the moments, and with them the order and any gap."]}, "run_times": {"this_property": ["Our DFT code, r²SCAN single point with Bader charges (20 atoms, 150 k-points, spin-polarised): 45 s on 16 vCPUs (AMD EPYC)."]}}